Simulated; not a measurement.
{"formula": "Sc2Zr3Si4", "space_group": "P2_1/c", "property": "relaxed structure and formation energy", "method": {"name": "r²SCAN", "program": "dft", "known_error": "On alloys and other crystals with few anions or none in our tests, it missed measured formation enthalpies by 0.05 eV per atom and volumes by 1.5% on average. Its competing phases and elements may have used any of our builds. Put on one zero, their energies agreed within 0.13 meV per atom in nine of ten, but about one magnetic run in fifty ended in another state."}, "notes": ["A learned potential took the relaxation's first steps, and DFT finished it. No distortion of lower symmetry was looked for, except any that an order of spins or orbitals brings, so the crystal may be unstable against one.", "The hull is built from a list of measured and predicted phases of these elements, in the same method. Most of those were relaxed by a learned potential and then loosely by DFT, which in a few left the potential's cell as it was.", "In our tests the cohesive energies of 22 transition metals missed by 0.4 eV per atom on average, and a compound carries its elements' errors in proportion.", "The states at the Fermi level are averaged over about 0.1 eV.", "A label such as Zr1 counts that element's sites, in the structure's order.", "The formation energy is relative to hcp Sc (ferromagnetic in r²SCAN, unlike the real metal; the moments lower that metal by about 40 meV per Sc atom), ω-Zr (lower in r²SCAN than its usual form) and diamond Si.", "Our list of phases has no other structure of this formula, so none was compared."], "structure": {"cell": {"a": 7.159, "b": 7.183, "c": 6.958, "beta": 107.52}, "sites": [["Sc", "4e", 0.3043, 0.1764, 0.4209], ["Zr", "2a", 0, 0, 0], ["Zr", "4e", 0.2508, 0.6831, 0.2512], ["Si", "4e", 0.0137, 0.1228, 0.6262], ["Si", "4e", 0.4183, 0.5247, 0.6306]], "relaxed_in": "r²SCAN", "before_relaxation": {"source": "a calculated one from the Alexandria database", "space_group": "P2_1/c", "cell": {"a": 7.169, "b": 7.193, "c": 6.962, "beta": 107.71}, "sites": [["Sc", "4e", 0.3052, 0.1756, 0.4224], ["Zr", "2a", 0, 0, 0], ["Zr", "4e", 0.2511, 0.6833, 0.2518], ["Si", "4e", 0.0149, 0.1235, 0.6269], ["Si", "4e", 0.4187, 0.5251, 0.6322]]}}, "values": {"formation_energy_eV_per_atom": -0.878, "energy_above_hull_meV_per_atom": 36, "cohesive_energy_eV_per_atom": 5.74, "band_gap_eV": 0.0, "states_at_fermi_level_per_eV_per_atom": 0.6, "unenhanced_sommerfeld_coefficient_mJ_per_K2_per_mol_of_atoms": 1.41, "density_g_per_cm3": 4.63, "volume_Å3_per_atom": 18.96, "magnetic_order": "none", "dimensions_of_bonding": 3, "is_polar": false, "nearest_neighbours_Å": {"Si–Si": 2.46, "Zr–Si": 2.67, "Sc–Si": 2.8}, "neighbours": {"Sc": "7 Si at 2.80 to 3.34 Å, 8 Zr at 3.33 to 3.81 Å and 3 Sc (2 at 3.64 and 1 at 3.69 Å)", "Zr1": "6 Si (2 at 2.78, 2 at 2.84 and 2 at 2.86 Å), 4 Zr (2 at 3.09 and 2 at 3.13 Å) and 4 Sc (2 at 3.33 and 2 at 3.34 Å)", "Zr2": "6 Si at 2.67 to 2.79 Å, 4 Zr (1 at 3.09, 1 at 3.13 and 2 at 3.61 Å) and 6 Sc at 3.46 to 3.81 Å", "Si1": "1 Si at 2.46 Å, 5 Zr at 2.69 to 2.84 Å and 3 Sc (1 at 2.84, 1 at 2.88 and 1 at 3.08 Å)", "Si2": "1 Si at 2.47 Å, 4 Zr at 2.67 to 2.86 Å and 4 Sc at 2.80 to 3.34 Å"}, "lowest_mixture_of_other_formulas": [{"formula": "ZrSi", "space_group": "Cmcm", "share_of_atoms": 0.533, "formation_energy_eV_per_atom": -0.98, "structure_is_from": "the Materials Project"}, {"formula": "Sc5Si3", "space_group": "P6_3/mcm", "share_of_atoms": 0.356, "formation_energy_eV_per_atom": -0.81, "structure_is_from": "the Materials Project"}, {"formula": "Zr3Si2", "space_group": "P4/mbm", "share_of_atoms": 0.111, "formation_energy_eV_per_atom": -0.928, "structure_is_from": "the Materials Project"}], "energy_above_that_mixture_meV_per_atom": 36}, "notes_on_the_results": {"notes": ["The relaxed crystal is itself among the listed phases, one from Alexandria.", "No lower state came from starting with parallel or opposed spins."]}, "run_times": {"relaxation_and_ground_state": ["The learned potential PET-MAD, first guess at the structure, which DFT may not use (18 atoms): 14 s on 4 vCPUs (Intel Xeon).", "r²SCAN single point (18 atoms, 36 k-points, spin-polarised): 31 s on 4 vCPUs (AMD EPYC).", "r²SCAN single point, 12 runs: from 7 s (18 atoms, 120 k-points, light settings) to 25 s (36 atoms, 60 k-points, spin-polarised, light settings) on 16 vCPUs (AMD EPYC), summing to 3.1 min.", "r²SCAN relaxation (18 atoms, 126 k-points, 5 steps): 16 s on 16 vCPUs (AMD EPYC).", "r²SCAN single point with band energies (18 atoms, 150 k-points, bands at 220 k-points): 18 s on 16 vCPUs (AMD EPYC).", "Together these used 61 vCPU-minutes."]}}